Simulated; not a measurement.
{"formula": "RbAgCu2Cl4", "space_group": "I222", "property": "Bader charges", "method": {"name": "r²SCAN+rVV10, with Bader's analysis of the density", "program": "our DFT code", "known_error": "In our tests on over 100 crystals, our DFT code's and VASP's mean charges of an element differed by 0.01 e in the median, and by about 0.3 e at most, in perchlorates, where our DFT code's match a calculation with all the electrons."}, "notes": ["A Bader charge is not an oxidation state: in a salt it's usually smaller, and in an alloy it also counts how the atoms share the space.", "Our own script averages the atoms' charges, and gives any maximum of the density on a bond between two like atoms of a non-metal or metalloid to those atoms.", "The remaining notes are on the crystal's structure and ground state.", "r²SCAN binds monovalent Cu in halides too weakly against divalent Cu and the metal, by 0.3 to 0.5 eV for each Cu atom in our tests against measurement. So it makes the real CuCl, CuBr and CuI unstable, and halides with less Cu too stable.", "r²SCAN+rVV10 puts Cu's and Ag's filled d levels too high, so such a compound's gap is typically 1 to 2 eV too narrow, and can close."], "structure": {"cell": {"a": 6.64, "b": 7.596, "c": 7.908}, "sites": [["Rb", "2a", 0, 0, 0], ["Ag", "2c", 0, 0, 0.5], ["Cu", "4j", 0, 0.5, 0.1637], ["Cl", "8k", 0.2465, 0.3214, 0.8152]], "relaxed_in": "r²SCAN+rVV10", "starting_structure": "a calculated one from the Alexandria database"}, "values": {"mean_charges_e": {"Rb": 0.86, "Ag": 0.58, "Cu": 0.55, "Cl": -0.64}, "mean_basin_volumes_Å3": {"Rb": 25.8, "Ag": 21.9, "Cu": 17.0, "Cl": 28.4}}, "ground_state": {"method": "r²SCAN+rVV10", "program": "our DFT code", "energy_above_hull_meV_per_atom": 43, "magnetic_order": "none"}, "notes_on_the_results": {"notes": ["The basins leave out 2% of the cell, where the density is under 0.001 electrons per bohr³."]}, "run_times": {"this_property": ["Our DFT code, r²SCAN+rVV10 single point with Bader charges (8 atoms, 192 k-points): 55 s on 4 vCPUs (Intel Xeon)."]}}